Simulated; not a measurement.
{"formula": "Cs3(HPO4)(H2PO4)", "space_group": "Cm", "property": "relaxed structure and formation energy", "method": {"name": "r²SCAN", "program": "dft", "known_error": "On oxides and halides in our tests, it missed measured formation enthalpies by 0.07 eV per atom and volumes by 1% on average. Its competing phases and elements may have used any of our builds. Put on one zero, their energies agreed within 0.13 meV per atom in nine of ten, but about one magnetic run in fifty ended in another state."}, "notes": ["A learned potential took the relaxation's first steps, and DFT finished it. No distortion of lower symmetry was looked for, except any that an order of spins or orbitals brings, so the crystal may be unstable against one.", "The hull is built from a list of measured and predicted phases of these elements, in the same method. Most of those were relaxed by a learned potential and then loosely by DFT, which in a few left the potential's cell as it was.", "A label such as Cs1 counts that element's sites, in the structure's order.", "The formation energy is relative to bcc Cs, H₂ molecules, black P (measured enthalpies usually start from red P or else from white P, which lies higher) and O₂ molecules.", "Our list of phases has no other structure of this formula, so none was compared.", "The gap in r²SCAN is typically 20 to 30% too narrow, by our tests."], "values": {"formation_energy_eV_per_atom": -2.09, "energy_above_hull_meV_per_atom": 0, "cohesive_energy_eV_per_atom": 4.5, "band_gap_eV": 5.52, "gap_is_direct": true, "least_direct_gap_eV": 5.52, "density_g_per_cm3": 3.74, "volume_Å3_per_atom": 16.4, "magnetic_order": "none", "dimensions_of_bonding": 3, "is_polar": true, "nearest_neighbours_Å": {"H–O": 1.01, "P–O": 1.5, "Cs–O": 2.98}, "neighbours": {"Cs1 and Cs3": "10 O at 2.98 to 3.62 Å [1 more O at 4.06 to 4.07 Å]", "Cs2": "10 O at 3.07 to 3.45 Å", "H1": "1 O at 1.01 Å, facing 1 O at 1.58 Å (O–H···O 177°)", "H2": "1 O at 1.04 Å, facing 1 O at 1.48 Å (O–H···O 179°)", "P1 and P2": "4 O at 1.50 to 1.61 Å", "O1 and O4": "1 P at 1.50 to 1.51 Å and 4 Cs at 3.05 to 3.30 Å", "O2": "1 P at 1.51 Å and 3 Cs (1 at 2.98 and 2 at 3.43 Å)", "O3": "1 H at 1.01 Å, 1 P at 1.61 Å and 3 Cs (1 at 3.08 and 2 at 3.45 Å)", "O5": "1 H at 1.04 Å, 1 P at 1.60 Å and 4 Cs at 3.18 to 3.62 Å", "O6": "1 H at 1.48 Å (bonded to another atom), 1 P at 1.54 Å and 4 Cs at 3.18 to 3.52 Å"}, "shortest_distances_of_other_pairs_Å": {"Cs–P": 3.77, "Cs–Cs": 3.96}, "lowest_mixture_of_other_formulas": [{"formula": "Cs2HPO4", "space_group": "P2_1", "share_of_atoms": 0.5, "formation_energy_eV_per_atom": -2.172, "structure_is_by_analogy": true}, {"formula": "CsH2PO4", "space_group": "P2_1", "share_of_atoms": 0.5, "formation_energy_eV_per_atom": -1.963, "structure_is_from": "the Materials Project"}], "energy_above_that_mixture_meV_per_atom": -22}, "structure": {"cell": {"a": 11.197, "b": 6.379, "c": 7.787, "beta": 109.35}, "sites": [["Cs", "2a", 0, 0, 0], ["Cs", "2a", 0.2285, 0, 0.6188], ["Cs", "2a", 0.4668, 0, 0.2817], ["H", "2a", 0.7575, 0, 0.6194], ["H", "4b", 0.2274, 0.2994, 0.1009], ["P", "2a", 0.6339, 0, 0.8651], ["P", "2a", 0.8217, 0, 0.3794], ["O", "2a", 0.5089, 0, 0.8971], ["O", "2a", 0.6328, 0, 0.6709], ["O", "2a", 0.8397, 0, 0.5929], ["O", "2a", 0.9525, 0, 0.3636], ["O", "4b", 0.2162, 0.3015, 0.9623], ["O", "4b", 0.2447, 0.3018, 0.2976]], "relaxed_in": "r²SCAN", "before_relaxation": {"source": "a guess, made by putting other elements into another crystal's structure, and relaxing or resizing it with learned potentials", "space_group": "Cm", "cell": {"a": 11.253, "b": 6.409, "c": 7.771, "beta": 108.24}, "sites": [["Cs", "2a", 0, 0, 0], ["Cs", "2a", 0.2275, 0, 0.6233], ["Cs", "2a", 0.4711, 0, 0.2888], ["H", "2a", 0.7593, 0, 0.6253], ["H", "4b", 0.2296, 0.3003, 0.1087], ["P", "2a", 0.6376, 0, 0.873], ["P", "2a", 0.8236, 0, 0.383], ["O", "2a", 0.5129, 0, 0.9055], ["O", "2a", 0.6372, 0, 0.6784], ["O", "2a", 0.8408, 0, 0.5959], ["O", "2a", 0.953, 0, 0.3636], ["O", "4b", 0.2187, 0.303, 0.9693], ["O", "4b", 0.2476, 0.3026, 0.3026]]}}, "notes_on_the_results": {"notes": ["The relaxed crystal is itself among the listed phases, one built by analogy with a form of Rb₃H₃P₂O₈.", "No moments survive from a start with parallel spins.", "The band gap is direct, at Γ."]}, "run_times": {"relaxation_and_ground_state": ["The learned potential PET-MAD, first guess at the structure, which DFT may not use (16 atoms): 13 s on 4 vCPUs (AMD EPYC).", "r²SCAN single point (16 atoms, 36 k-points, spin-polarised): 25 s on 4 vCPUs (Intel Xeon).", "r²SCAN single point (16 atoms, 144 k-points): 5 s on 16 vCPUs (AMD EPYC).", "r²SCAN relaxation (16 atoms, 36 k-points, 7 steps): 7 s on 16 vCPUs (AMD EPYC).", "r²SCAN single point with band energies (16 atoms, 36 k-points, bands at 106 k-points): 8 s on 16 vCPUs (AMD EPYC).", "r²SCAN single point with band energies (16 atoms, 36 k-points, bands at 10 k-points): 9 s on 4 vCPUs (AMD EPYC).", "Together these used 8.5 vCPU-minutes."]}}